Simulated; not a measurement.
{"formula": "Nb3Pt", "space_group": "Pm-3n", "property": "optical response and colour of a metal", "method": {"name": "r²SCAN", "program": "dft", "known_error": "In our tests on 21 metals, its reflectance near 633 nm missed the measured one by 4 percentage points in the median, but by 19 to 28 in copper, TiN and AuAl₂, and in an earlier test by 38 in VN."}, "notes": ["The spectrum is that of independent particles, without local fields or spin–orbit coupling. The free electrons' damping isn't calculated, but taken as 0.1 eV. The transitions between bands are smeared by 0.1 eV, and their lifetimes, which would smooth peaks and dips, are left out.", "A reflectance is a flat surface's at normal incidence, and the colour is that of its mirror reflection in daylight. They and ε are means over polarisations. The film is free-standing and has that mean ε, and the sunlight is AM1.5G. The sphere is far smaller than the wavelength, and a value for a range is a mean over photon energy. The dip is the lowest clear local minimum from 390 to 750 nm, and its place is only rough.", "The lowest plasmon is taken as the first energy at which ε₁ rises through zero with an ε₂ under 2, or under 5 if that zero is sharp. The strongest peak of energy loss can lie far higher. Over 8 eV ε₁ often grazes zero, so the plasmon can be many eV wide, and another zero could have counted. Its energy hasn't been tested against measurement."], "values": {"unscreened_plasma_energy_of_free_electrons_eV": 2.81, "lowest_plasmon_eV": 13.95, "interband_onset_eV": null, "reflectance_percent": {"450 nm": 67, "550 nm": 66, "633 nm": 64, "650 nm": 65}, "permittivity_at_633_nm": {"ε1": -4.5, "ε2": 35}, "dip_in_reflectance": {"wavelength_nm": 580, "reflectance_percent": 64}, "interband_ε2": {"0.5 eV": 111, "0.75 eV": 88, "1 eV": 62, "1.25 eV": 49, "1.5 eV": 49, "2 eV": 35, "3 eV": 19, "5 eV": 12}, "plasmonic_quality_−ε1/ε2_at_633_nm": 0.13, "colour_CIELAB": {"L*": 85, "a*": -3, "b*": -1, "C*": 3}, "sunlight_absorbed_by_an_opaque_piece_percent": 32, "daylight_through_a_10_nm_film_percent": 10, "absorption_of_a_small_sphere_in_water_um2_per_um3": {"400 to 700 nm": 9.3, "700 to 1350 nm": 2.9}, "mean_interband_ε2_from_800_to_2500_nm": 69}, "structure": {"cell": {"a": 5.171}, "sites": [["Nb", "6c", 0.25, 0, 0.5], ["Pt", "2a", 0, 0, 0]], "relaxed_in": "r²SCAN", "starting_structure": "a measured one from the Crystallography Open Database"}, "ground_state": {"method": "r²SCAN", "program": "dft", "energy_above_hull_meV_per_atom": 0, "magnetic_order": "none"}, "notes_on_the_results": {"notes": ["The mean ε₁ first rises through zero at 1.29 eV, but with an ε₂ of 48 that is too damped to count as a plasmon. The lowest zero that is sharp, or has little loss, is the plasmon at 13.95 eV.", "Up to 8 eV, the mean ε₂ of the transitions between bands has a local peak of 14 at 4.6 eV. It is already over 1 at 0.3 eV, the lowest energy that is looked at, so no onset is given. A clear window, in which it stays under 1 just above the plasmon, is looked for only where the plasmon lies under 5 eV.", "Between 0.5 and 5 eV, a small sphere of it in water absorbs with its most prominent peak at 3.97 eV, where its cross-section for each volume is 40 μm² per μm³ and ε is −2.1 + 10i. The sphere's plasmon needs ε₁ near −3.5 and a small ε₂."]}, "run_times": {"this_property": ["r²SCAN single point with independent-particle optics (8 atoms, 500 k-points, 82 empty bands): 3.1 min on 4 vCPUs (AMD EPYC)."]}}